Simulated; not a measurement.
{"property": "capture of carriers at a defect's level", "host": "crystalline InGaZnO₄, with Ga and Zn ordered in rows", "formula": "InGaZnO4", "space_group": "P2/m", "defect": "N on a site of O next to a vacancy of Ga", "symbol": "N_O–v_Ga", "level": "(-2/-3)", "series": ["Capture at the levels of N_O–v_Ga in crystalline InGaZnO₄, with Ga and Zn ordered in rows", "Capture at the (-2/-3) level of N_O in crystalline InGaZnO₄, with Ga and Zn ordered in rows, alone and with a neighbouring defect", "Capture at the (-2/-3) level of v_Ga in crystalline InGaZnO₄, with Ga and Zn ordered in rows, alone and with a neighbouring defect"], "method": "Every value is calculated by DFT, and not measured, in our plane-wave PAW DFT code. Each is under its method's name: the screened hybrid HSE06; DD-r²SCAN, which is r²SCAN with a share of 1/ε∞ = 0.247 of unscreened exact exchange; the middle-range hybrid HISS; or plain r²SCAN, whose gap is too narrow. The cell has 168 sites, on r²SCAN's lattice, with one mean-value k-point and smooth cutoffs centred on 510 eV (HSE06 and HISS) and 540 eV (DD-r²SCAN and r²SCAN). Each charge's start came from a search of many sites, shapes and spins in r²SCAN and HSE06, on an earlier build. HSE06 relaxed those starts. To find two states that a downhill path joins, one charge's structure is then given the other charge and relaxed. Each method relaxed both states at those spins, and followed each along the line through the minima, with closed shells kept unpolarised. Lower electronic states were searched for at both minima's structures, and not at the other points. The points take a looser SCF tolerance than the default, which moved a test's energy by under 0.2 meV. Where the carrier leaves its orbital on the defect, the difference of the two curves is extended as a straight line. Levels have Kumagai and Oba's correction (Phys. Rev. B 89, 195205), and count from that method's own band edges. The ions beyond the cell are added, as a second vibration that a point charge displaces, to the relaxation energies, Huang–Rhys factors, light, barriers and cross-sections. Cross-sections follow Alkauskas, Yan and Van de Walle (Phys. Rev. B 90, 075202), on each method's anharmonic curves. All take HSE06's electron–phonon coupling with the bands within 26 meV of the edge, uncorrected for the cell's charge, and a point charge's Sommerfeld factor at HSE06's harmonic mean mass. That analysis is by our own code. There is no spin–orbit coupling, dispersion term, vibrational entropy or narrowing of the gap by vibrations.", "lab_check": {"result": "This kind missed most of the marks that were set before it was compared with measurements. Only its levels passed. The figures are HSE06's, mostly for Si, Ge and GaN, and no gate oxide or silicon nitride was checked.", "levels": "Passed in HSE06 and DD-r²SCAN, and missed in the other two. 55 of 57 were found, and missed by 0.13 eV on average (10% of the gap), and by up to 0.67. DD-r²SCAN's missed by 0.13, HISS's by 0.18 and r²SCAN's by 0.28. Differences within a host missed by 0.14 eV, which is 90% of their mean size, though those over 0.2 eV had the right sign in 93% of pairs. The only three in oxides (Ga₂O₃ and ZnO) were all about 0.4 eV too shallow (34 to 71% of their depth). HSE06's gaps of GaN and AlN are 8% too narrow, and the other hybrids' 5 to 16% too wide. Oxides' gaps may be further off.", "relaxation_energies": "Missed. 20 were too large by 0.17 eV on average (53% of the measured mean), as an offset and not a factor, and the other hybrids' were larger still. In GaN about 0.07 eV of that comes from how the measured ones are defined. Changes within a host were good to 28%, and those over 0.1 eV had the right sign in 96% of pairs. Ten phonon energies were 37% too low, largely as they leave out the ions beyond the cell.", "light": "Missed. All 16 energies were too low, by 0.45 eV on average (17%; DD-r²SCAN's missed by 12% and HISS's by 11%) and by up to 1.3 in ZnO, though changes over 0.2 eV within a host all had the right sign. Ten widths in GaN were within 11% on average, but their order was unreliable.", "cross_sections": "Missed badly. 30 of 44 got a value. The 16 that release under three times their relaxation energy were off by a median factor of 10, and by up to 10⁵. The other 14 were off by a median factor of about 6,000, and by up to 10¹⁰ or more, nearly all too low, as were all 7 at attractive centres.", "barriers": "Missed. The cross-sections' own had a value for only 11, which missed by 0.02 eV on average, or as much as their size. Of the 16 classical barriers on the curves, 8 were under 0.1 eV, and the rest were 0.12 to 2.3 eV. So a high barrier or a small cross-section here doesn't show that the real capture is slow."}, "known_error": "A random sample, of 69 levels of 25 defects, was repeated in HSE06 in a cell about twice as large, at one k-point. In gaps over 2 eV the levels moved by 0.3% of the gap on average, the relaxation energies by 1.5% of their mean and the barriers by 5% of theirs. In narrower gaps those were 1.3%, 7% and 27%, the last mostly in a few cases. Cross-sections typically moved under twofold, but at worst by over 10⁵ (in Ge). By the later, fuller set of those repeats, about one in nine distances between the minima, and one in seven Huang–Rhys factors, moved by 10% or more. Searching 26 crossings in all coordinates changed their barriers by about 20% of their mean, and lowered 5 by over 0.1 eV. In a small cell, VASP's HSE06 repeated 172 sums of the two relaxation energies to 0.3% of their mean in the wider gaps, and to 0.5% in the narrower. In one more it ended in another electronic state, and was 55% higher. A barrier that rests on an extended curve is rough. Searching 61 defects again, with three times the random moves, found a lower state at 7 of their 183 stable charges (4%).", "definitions": "Q is the mass-weighted distance along the straight line from the higher charge's minimum (x = 0) to the lower's (x = 1). A charge's relaxation energy is its energy at the other's structure above its own minimum. Its phonon energy is from the cell's curvature along Q about that minimum, and its Huang–Rhys factor counts the phonons in its relaxation. A barrier on the curves is the least classical energy at which the two states meet, with the carrier at its band's edge. Tunnelling or a crossing off the line can make a real activation energy far lower, and a repulsive centre's field adds to it. Marcus's is (released − λ)²/4λ, for the mean relaxation energy λ, where the two are within twofold. A capture is inverted if it releases more than the final charge's relaxation energy. Light's energies are vertical ones, between the level and that band's edge. They're given where they lie in the gap and both charges keep the carrier on the defect, and don't show that it glows. A width is at half height, for a Gaussian. It takes one vibration along the line for all those in the cell, and so is narrower than they would give wherever soft and stiff ones both take part. A cross-section is for direct capture by many phonons alone, into one final structure, and is the coefficient over √(3kT/m), with the density-of-states mass. It leaves out capture through excited or hydrogen-like states, other vibrations, Auger capture and light, so a real one can be far larger. The carrier is taken to be in its band, though many oxides trap holes by themselves. A host's atom between the sites, with an empty site beside it, has sometimes just swung aside by about 1 Å, with its bonds whole. A small v is a vacancy.", "notes_with_values_in_HSE06_unless_they_name_another_method": ["Some of these results are doubtful; see the notes after them."], "band_gap_eV": {"HSE06": 3.02, "DD-r²SCAN": 4.08, "HISS": 4.04, "r²SCAN": 1.79}, "level_above_valence_band_eV": {"HSE06": 2.45, "DD-r²SCAN": 3.09, "HISS": 3.05, "r²SCAN": 1.62}, "distance_between_the_minima_u½Å": {"HSE06": 4.05, "DD-r²SCAN": 4.59, "HISS": 4.82, "r²SCAN": 2.83}, "longest_move_of_an_atom_Å": {"HSE06": 0.27, "DD-r²SCAN": 0.31, "HISS": 0.31, "r²SCAN": 0.19}, "part_of_each_relaxation_energy_from_ions_beyond_the_cell_eV": 0.26, "states": [{"charge": -2, "net_spin_μB": 2, "structure_in_HSE06": "One N lies on a 4-fold site of O, with 1 Ga at 1.93 Å and 2 Zn at 1.97 to 2.40 Å. A 5-fold site of Ga is empty, 2.12 Å from the N.", "relaxation_energy_eV": {"HSE06": 0.97, "DD-r²SCAN": 1.13, "HISS": 1.26, "r²SCAN": 0.65}, "phonon_energy_meV": {"HSE06": 20, "DD-r²SCAN": 20, "HISS": 20, "r²SCAN": 21}, "Huang_Rhys_factor": {"HSE06": 39.0, "DD-r²SCAN": 47.0, "HISS": 54.0, "r²SCAN": 23.0}}, {"charge": -3, "net_spin_μB": 1, "structure_in_HSE06": "One N lies 0.38 Å from a 4-fold site of O, with 1 Ga at 1.86 Å and 2 Zn at 1.91 to 1.98 Å. A 5-fold site of Ga is empty, 2.22 Å from the N. Of the host's other atoms, these have drawn together: O–In from 3.38 to 2.37 Å.", "relaxation_energy_eV": {"HSE06": 1.32, "DD-r²SCAN": 1.46, "HISS": 1.56, "r²SCAN": 0.82}, "phonon_energy_meV": {"HSE06": 27, "DD-r²SCAN": 26, "HISS": 26, "r²SCAN": 25}, "Huang_Rhys_factor": {"HSE06": 43.0, "DD-r²SCAN": 50.0, "HISS": 53.0, "r²SCAN": 26.0}}], "electron_capture": {"reaction": "N_O–v_Ga(-2) + e⁻ → N_O–v_Ga(-3)", "centre": "repulsive", "energy_released_eV": {"HSE06": 0.57, "DD-r²SCAN": 0.99, "HISS": 1.0, "r²SCAN": 0.17}, "barrier_on_the_curves_eV": {"DD-r²SCAN": 0.04, "HISS": 0.05}, "Marcus's_barrier_eV": {"HSE06": 0.07, "DD-r²SCAN": 0.02, "HISS": 0.03, "r²SCAN": 0.11}, "absorbed_light_that_frees_the_carrier_eV": {"HSE06": 1.54, "DD-r²SCAN": 2.12, "HISS": 2.26, "r²SCAN": 0.82}, "direct_multiphonon_cross_section_at_300_K_cm²": {"HSE06": 2.3e-19, "DD-r²SCAN": 3.7e-18, "HISS": 2.2e-18, "r²SCAN": 5.8e-20}, "its_range_among_the_hybrids_in_decades": 1.2, "in_HSE06": {"coupling_eV_per_u½Å": 0.018, "coupling_taken_at": "N_O–v_Ga(-3)", "Sommerfeld_factor_at_300_K": 0.0024, "coefficient_at_300_K_cm³_per_s": 5.3e-12, "cross_section_cm²": {"150 K": 4.8e-21, "450 K": 1.2e-18}, "its_activation_energy_near_300_K_eV": 0.12}}, "hole_capture": {"reaction": "N_O–v_Ga(-3) + h⁺ → N_O–v_Ga(-2)", "centre": "attractive", "energy_released_eV": {"HSE06": 2.45, "DD-r²SCAN": 3.09, "HISS": 3.05, "r²SCAN": 1.62}, "barrier_rests_on_an_extended_curve_in": "HSE06", "Marcus's_barrier_eV": {"HSE06": 0.37, "DD-r²SCAN": 0.63, "HISS": 0.47, "r²SCAN": 0.27}, "emitted_light_eV": {"HSE06": 1.48, "DD-r²SCAN": 1.96, "HISS": 1.78, "r²SCAN": 0.97}, "its_width_at_0_K_eV": {"HSE06": 0.39, "DD-r²SCAN": 0.4, "HISS": 0.42, "r²SCAN": 0.37}, "doubts_on_the_cross_section": "With the coupling at N_O–v_Ga(-3) instead, HSE06 gives 1.4e-22 cm². An attractive centre often captures much faster through its hydrogen-like states.", "direct_multiphonon_cross_section_at_300_K_cm²": {"HSE06": 4.9e-21, "DD-r²SCAN": "under 1e-24", "HISS": 2.7e-23, "r²SCAN": 2.9e-17}, "in_HSE06": {"coupling_eV_per_u½Å": 0.024, "coupling_taken_at": "N_O–v_Ga(-2)", "Sommerfeld_factor_at_300_K": 53.0, "coefficient_at_300_K_cm³_per_s": 4e-14, "cross_section_cm²": {"150 K": 1.2e-21, "450 K": 3.5e-20}, "its_activation_energy_near_300_K_eV": 0.1}}, "agreement_between_methods": {"the_level_lies": {"in the gap's upper half": "HSE06, DD-r²SCAN, HISS and r²SCAN"}, "the_lower_barrier_on_the_curves_is": {"the electron's": "HSE06, DD-r²SCAN, HISS and r²SCAN"}, "the_electron's_capture_is": {"not inverted": "HSE06, DD-r²SCAN, HISS and r²SCAN"}, "the_hole's_capture_is": {"inverted": "HSE06, DD-r²SCAN, HISS and r²SCAN"}, "range_of_λ_among_the_hybrids_as_percent_of_its_mean": 21}, "atoms_in_HSE06": {"orbital_that_takes_the_carrier": "By Löwdin's projections at x = 0.5 and one k-point, which can make like atoms differ, it has 65% on N1 (mostly p) and 5% on O4 (mostly p), and 1% on the half of the atoms that is furthest from the defect.", "bonds_and_near_distances_that_change_most_Å_from_-2_to_-3": ["Zn2–N1 2.401 → 1.981", "O4–In1 2.700 → 2.374", "Ga1–O5 2.233 → 2.518", "O2–N1 3.104 → 3.345", "O4–O2 4.700 → 4.871", "Zn2–O6 2.011 → 2.130", "Zn2–O7 1.980 → 2.080", "In1–O8 2.355 → 2.454", "O4–O3 3.138 → 3.227"], "shortest_distances_between_a_vacancy's_neighbours_Å": ["O–O 2.93 → 2.99 (2.61 in the perfect crystal)", "O–O 3.14 → 3.23 (2.72 in the perfect crystal)", "O–N 3.18 → 3.22 (2.72 in the perfect crystal)", "O–N 3.10 → 3.34 (2.85 in the perfect crystal)", "O–O 3.31 → 3.31 (2.85 in the perfect crystal)", "O–O 3.34 → 3.36 (2.91 in the perfect crystal)"], "columns": "atom | place at x = 0, in Å from the defect's middle | move to x = 1, in Å | moments at x = 0 and 1, in μB | Bader charges likewise", "nearest_atoms": ["N1 | -0.01 1.06 0.09 | 0.00 0.06 0.27 | 1.55 0.79 | -0.68 -1.13", "Ga1 | -1.76 1.83 -0.15 | 0.11 -0.01 -0.03 | 0.06 0.04 | 1.93 1.88", "Zn1 | 1.80 1.78 -0.18 | -0.11 0.00 -0.02 | 0.08 0.04 | 1.33 1.29", "O1 | -1.79 -2.07 0.38 | 0.01 -0.01 0.03 | 0.00 0.00 | -1.30 -1.30", "O2 | 0.03 -1.01 -2.22 | 0.01 0.00 0.01 | 0.02 0.01 | -1.26 -1.27", "O3 | 1.88 -2.17 0.27 | 0.00 0.00 0.02 | 0.00 0.00 | -1.31 -1.31", "Zn2 | 0.05 0.86 2.49 | -0.04 -0.06 -0.17 | 0.05 0.04 | 1.34 1.33", "O4 | -0.04 -1.04 2.48 | -0.01 -0.10 0.17 | 0.04 0.00 | -1.32 -1.33", "O5 | -1.66 1.79 2.08 | -0.08 0.05 0.25 | 0.05 0.02 | -1.33 -1.35", "O6 | 1.78 1.85 2.21 | 0.06 0.04 0.11 | 0.02 0.01 | -1.34 -1.35", "O7 | 0.08 0.97 4.46 | 0.02 0.00 -0.08 | 0.00 0.00 | -1.31 -1.30", "In1 | 0.02 -1.06 5.18 | -0.02 -0.01 -0.15 | 0.00 0.00 | 1.98 1.98", "O8 | 1.71 -0.09 6.51 | 0.01 0.01 -0.03 | 0.00 0.00 | -1.34 -1.35"]}, "curves_in_HSE06": {"columns": "x | Q in u½Å | the cell's energy in eV above its own minimum, of N_O–v_Ga(-2) | of N_O–v_Ga(-3). Brackets mark a point that the curve leaves out, as one charge's electrons are changing their state there or before it, and a dash one that wasn't obtained.", "points": ["-1.60 | -6.50 | 2.617 | –", "-1.21 | -4.91 | 1.419 | –", "-0.82 | -3.34 | 0.622 | –", "-0.43 | -1.74 | 0.159 | (1.951)", "0.00 | 0.00 | 0.000 | 1.061", "0.25 | 1.01 | 0.048 | 0.633", "0.50 | 2.03 | 0.186 | 0.301", "0.75 | 3.04 | 0.407 | 0.081", "1.00 | 4.05 | 0.713 | 0.000", "1.33 | 5.41 | 1.304 | 0.182", "1.59 | 6.46 | (1.982) | 0.643", "1.84 | 7.46 | (2.899) | 1.449", "2.07 | 8.39 | – | 2.657"]}, "host_crystal": {"primitive_cell_Å": ["6.6346 0.0248 0.0275", "-1.6479 2.8543 0.0000", "1.6985 0.9806 8.6074"], "supercell_matrix": [[-2, -3, 1], [0, 3, -1], [-1, -3, -1]], "nearest_image_Å": 13.2, "means_over_directions_in_r²SCAN": {"optical_permittivity": 4.05, "static_permittivity": 11.9, "mean_longitudinal_optical_phonon_meV": 70}, "masses_of_one_band_and_valley_in_HSE06": {"electron": {"density_of_states": 0.25, "harmonic_mean": 0.25}, "hole": {"density_of_states": 2.1, "harmonic_mean": 1.7}}}, "notes_on_the_results": {"notes_with_values_in_HSE06_unless_they_name_another_method": ["N_O–v_Ga(-2) is never the lowest charge (a negative U), by at least 0.41 eV: 0 and -3 are equal at 2.85 eV from the valence band's edge.", "In the search for starts this pair at -3 lay above its separated parts at every Fermi level, so there it isn't bound, and would last only while they can't move."]}, "run_times": ["HSE06 relaxation and search for lower electronic states in our DFT code, 3 runs (167 atoms): 27 to 40 s each on one H100.", "HSE06 in our DFT code: both charges' relaxations, the points of both curves, and the searches for lower electronic states (167 atoms): 311 s on one H100.", "HSE06 relaxation of the perfect supercell, and band edges in the primitive cell, in our DFT code (168 atoms): 20 s on one H200.", "HSE06 electron–phonon couplings with the band edges in our DFT code (167 atoms): 213 s on one H100.", "DD-r²SCAN in our DFT code: both charges' relaxations, the points of both curves, and the searches for lower electronic states (167 atoms): 386 s on one H100.", "DD-r²SCAN relaxation of the perfect supercell, and band edges in the primitive cell, in our DFT code (168 atoms): 27 s on one H200.", "HISS in our DFT code: both charges' relaxations, the points of both curves, and the searches for lower electronic states (167 atoms): 407 s on one H100.", "HISS relaxation of the perfect supercell, and band edges in the primitive cell, in our DFT code (168 atoms): 41 s on one H200.", "r²SCAN in our DFT code: both charges' relaxations, the points of both curves, and the searches for lower electronic states (167 atoms): 1,617 s on 32 vCPUs (AMD EPYC 9755).", "r²SCAN relaxation of the perfect supercell, and band edges in the primitive cell, in our DFT code (168 atoms): 18 s on 32 vCPUs (AMD EPYC)."]}